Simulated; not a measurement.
{"formula": "LaAu3F12", "space_group": "R-3c", "property": "large polarons", "method": {"name": "r²SCAN, by Fröhlich's model and Feynman's solution of it, from the band masses, the Born charges and the vibrations at Γ", "program": "dft", "known_error": "In our tests on six simple semiconductors and halides, the electrons' coupling lay within 20% of the value that follows from measurements in five (listed by Devreese, arXiv:cond-mat/0004497) and was half of it in CuCl (whose measured phonon we took from memory), and holes, edges of d or f bands and compounds of Pb, Bi or Po weren't tested."}, "notes": ["Spin–orbit coupling is left out. Where an edge is made of the levels of Au, other than s levels, it can change that carrier's mass severalfold, and the other values change with the mass.", "Masses are in electron masses, at the polar phonons' energy from each band edge, and α is the Fröhlich coupling. The model leaves out short-range forces, which can trap a carrier whatever its α.", "Here k is in the reciprocal vectors of the cell that is given.", "The remaining notes are on the crystal's structure and ground state.", "In our tests on compounds of Rh, Ir, Pd, Pt or Au with oxygen or a halogen, the gap in r²SCAN was typically 30 to 50% narrower than HSE06's, which may itself be too wide.", "With spin–orbit coupling a gap in r²SCAN is usually too narrow, so it needn't be nearer the real one than the gap without."], "caution": "Some of these results are doubtful; see the notes after them.", "structure": {"cell": {"a": 10.627, "c": 16.326}, "sites": [["La", "6a", 0, 0, 0.25], ["Au", "18e", 0.412, 0, 0.25], ["F", "18e", 0.2284, 0, 0.25], ["F", "18e", 0.5913, 0, 0.25], ["F", "36f", 0.0143, 0.1628, 0.8612]], "relaxed_in": "r²SCAN", "starting_structure": "a measured one from the Crystallography Open Database"}, "values": {"electron_frohlich_coupling": null, "electron_polaron_binding_meV": null, "electron_polaron_mass_m_e": null, "hole_frohlich_coupling": 13.0, "hole_polaron_binding_meV": null, "hole_polaron_mass_m_e": null, "mean_longitudinal_polar_phonon_meV": 37}, "ground_state": {"method": "r²SCAN", "program": "dft", "energy_above_hull_meV_per_atom": 0, "magnetic_order": "none"}, "notes_on_the_results": {"notes": ["ε∞ is 2.61 and ε₀ is 5.32, and 1/ε∞ − 1/ε₀, as a mean over directions, is 0.196. The longitudinal polar modes that screen most lie between 21 and 81 meV. One mean stands for them only roughly.", "Electrons, at Γ: the conductivity mass is 4.5, and α uses ⟨√m⟩² = 2.8. Summed over the polar modes, α is 6.74, and with a mean phonon of 37 meV the length √(ħ/2mω) is 6.0 Å. The polaron is bound by 286 meV, and its mass is 55. The polaron's binding and mass are unsure, since so strongly coupled a carrier may well trap itself and hop, which a large polaron's model doesn't describe. The conductivity mass and the polaron's mass are unsure, since they depend on how the band is interpolated and averaged between the calculated directions. None of these numbers for the electrons counts as a value, since in r²SCAN another valley at a point near k = (0.39, 0.39, 0), or a flat stretch of the band, lies within 0.05 eV of their edge, and the model leaves that out.", "Holes, at Γ: the conductivity mass is 14, and α uses ⟨√m⟩² = 10. Summed over the polar modes, α is 13.02, and with a mean phonon of 37 meV the length √(ħ/2mω) is 3.1 Å. The polaron is bound by 770 meV, and its mass is 6200. By direction and band, the masses run from about 3.8 to 23 or more, so one mass stands for them only roughly. The polaron's binding and mass count as no value, since so strongly coupled a carrier may well trap itself and hop, which a large polaron's model doesn't describe. Many carriers would lie further from the edge than the band was followed, so the conductivity mass and the polaron's mass are rough.", "Each band within 0.12 eV of an edge is calculated out to 0.4 Å⁻¹ from it, and interpolated smoothly between the calculated directions. The conductivity mass is from the carriers' mean squared speed in those bands, by Boltzmann's weights. Their kT is set to two fifths of the phonons' energy, so that a parabolic band's current would be carried at that energy.", "For the coupling and the range of masses, a band is taken as a parabola in each direction, which understates α and the polaron's mass where it flattens further out. Where it doesn't reach the phonons' energy, the parabola is fitted where it comes nearest to that, and is rough. In the coupling, a split-off band counts by its Boltzmann factor at 300 K, or is left out if it's over 0.04 eV away and flat in some direction. A polaron's mass is the conductivity mass times the factor that Feynman's whole solution gives for the ellipsoid that best fits its band.", "The lowest vibration at Γ, at 18 cm⁻¹, is too near zero to tell whether the crystal would distort.", "The remaining notes are on the crystal's structure and ground state.", "The ground state's band edges weren't searched for again with spin–orbit coupling, so its gap with that may be too wide."]}, "run_times": {"this_property": ["r²SCAN DFPT Γ-point phonons, permittivity and Born charges with their ground state (32 atoms, 32 k-points, further k-points of its own for the field's response): 2.4 min on 16 vCPUs (AMD EPYC).", "r²SCAN single point with band energies, 3 runs (32 atoms, 3×3×3 k-mesh): from 9 s (bands at 11 k-points) to 20 s (bands at 56 k-points) on 16 vCPUs (AMD EPYC), summing to 39 s.", "Together these used 49 vCPU-minutes."]}}